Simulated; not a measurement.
{"formula": "TlNdS2", "space_group": "R-3m", "property": "point defect", "of": {"defect": "Co on Nd's site"}, "method": {"name": "r²SCAN+rVV10 supercell at one k-point, searched from several starting structures in PBEsol, corrected for its size, and set against HSE06's band edges", "program": "VASP 6.6.1, with our DFT code for the band edges and the permittivity, and pydefect 0.10.1 for the correction", "known_error": "Twenty-nine levels of Ti to Cu, nearly all in tetrahedral semiconductors, were 0.2 eV from measured ones on average, but both in gaps of over 3.5 eV were 0.8 too high; formation energies were 0.5 eV off for Schottky and Frenkel pairs, nearly all in halides, and a like calculation of neutral oxygen vacancies was 0.8 eV off."}, "notes": ["Charges from +4 to −4 were calculated, in a supercell of 48 atoms whose images lie 11.4 Å apart. There, at one mean-value k-point, away from Γ, VASP relaxed 51 defect structures with PBEsol, and then, with r²SCAN+rVV10, the best at each charge that the defect held. A relaxation stops, often at its first step in the second functional, once it is predicted to gain under 4 meV more in the first or 8 meV in the second, and that gain is counted. One that runs out of steps may have up to 50 meV left. The size correction (after Kumagai and Oba) uses a static permittivity of 20 to 27 by axis.", "Where Co has a partly filled d or f shell, its levels are less sure, since r²SCAN misplaces such a shell.", "An electron that might trap itself beside it wasn't sought. Only the nearest neighbours are listed, so longer bonds may be left out.", "The remaining notes are on the crystal's structure and ground state.", "Nd is calculated as trivalent, with its 4f electrons held in the core, so their moment and levels are left out. Its PAW file is pslibrary's, regenerated with an added f projector that was set by agreement with VASP.", "The gap in r²SCAN+rVV10 is typically 20 to 30% too narrow, by our tests.", "The ground state's values with spin–orbit coupling are our DFT code's without it, plus the changes that VASP finds in r²SCAN, since our DFT code can't add it with our PAW files that hold 4f electrons in the core."], "caution": "Some of these results are doubtful; see the notes after them.", "values": {"host_band_gap_eV": 2.16, "stable_charges": [0, -1, -2], "further_charges_may_be_stable": true, "transition_levels": [{"charges": "0/-1", "above_valence_band_eV": null, "below_conduction_band_eV": null}, {"charges": "-1/-2", "above_valence_band_eV": 0.98, "below_conduction_band_eV": 1.18}], "formation_energy_with_fermi_level_at_valence_band_top_eV": {"0": null, "-1": 2.13, "-2": 3.1, "-3": 5.5, "-4": 8.11}, "formation_energy_with_fermi_level_in_mid_gap_eV": 0.95, "growth_for_these_energies": {"favours_the_defect": "most", "chemical_potentials_from_elements_at_0_K_eV": {"Co": -0.89, "Nd": -5.63}, "in_equilibrium_with": ["solid CoS₂ from the Materials Project", "solid Co₃S₄ from the Materials Project", "solid Tl₂S from the Materials Project"]}, "unpaired_electrons_outside_4f_shells": {"-1": 3, "-2": 2}, "capture_of_a_carrier": {"charge_before": -1, "captures": "electron", "zero_phonon_line_eV": 1.18, "relaxation_energy_eV": 0.84, "mean_phonon_energy_meV": 10, "huang_rhys_factor": 80.4, "classical_barrier_to_nonradiative_capture_eV": 0.04, "emission_peak_if_radiative_eV": null, "emission_width_at_300_K_eV": null}}, "structure": {"cell": {"a": 4.145, "c": 22.288}, "sites": [["Tl", "3a", 0, 0, 0], ["Nd", "3b", 0, 0, 0.5], ["S", "6c", 0, 0, 0.2358]], "relaxed_in": "r²SCAN+rVV10", "starting_structure": "a calculated one from the Materials Project"}, "ground_state": {"method": "r²SCAN+rVV10", "program": "our DFT code", "energy_above_hull_meV_per_atom": 0, "magnetic_order_without_4f_moments": "none"}, "notes_on_the_results": {"notes": ["Aligned by the mean electrostatic potential, HSE06's valence-band top lies 0.19 eV below r²SCAN+rVV10's, and its conduction-band bottom 0.20 eV above r²SCAN+rVV10's, whose gap is 1.76 eV with the supercell's settings. These values leave out spin–orbit coupling, which hardly changes the ground state's gap. The 4f electrons of Nd are held in the core, so any band edge, level or trapping that they would bring is left out. Unless it is said below, a deep level stays put while those edges move, so its depth changes by that edge's shift.", "The level (0/−1) isn't given: a further hole may well be held like the one before it, but this method can't show how deeply. It isn't known whether the defect can turn positive.", "At a charge of −1, with three unpaired electrons and 91% of the atoms' spin on one Co, it has 5 S at 2.44 to 2.64 Å, where Nd had 6 S at 2.85 Å (of which 1 S is now 3.47 Å away), and lies 0.4 Å off the site. At a charge of −2, with two unpaired electrons and 96% of the atoms' spin on one Co, it has 3 S at 2.30 Å, where Nd had 6 S at 2.85 Å (of which 3 S are now 3.83 to 3.89 Å away), and lies 1.2 Å off the site.", "At a charge of 0 it or the atoms near it can rearrange, but the best such structure that was found misses being stable by 0.23 eV where it comes nearest: it has 6 S at 2.44 Å, where Nd had 6 S at 2.85 Å.", "At a charge of −1 the defect can capture an electron from the conduction-band bottom, which frees 1.18 eV. The atoms then move, by 13.7 amu^½ Å in mass-weighted distance, and give 0.84 eV to phonons, so the emission peaks at 0.34 eV. Of that relaxation, 0.21 eV is the correction for the cell's size, mostly for the ions' polarisation beyond it. The motion and its forces are only those within the cell. By the forces that set off that motion, the phonons' mean energy is 10 meV, and so the Huang–Rhys factor is 80. That makes the band 0.22 eV wide at half its height in the cold, and 0.49 eV at 300 K. The two states' parabolas cross 0.04 eV up, which is the classical barrier to capture without light. Any error in HSE06's gap passes into these energies. Stiff modes rule the phonons' mean energy, so the Huang–Rhys factor is a lower bound. This isn't the light of a transition within Co's own d or f shells, which wasn't calculated. By these energies so much of what the capture frees goes to phonons that it would hardly give light, so its peak and width are only for information. In our tests in GaN, this method's emission peaks were 0.15 to 0.9 eV too low.", "These further numbers aren't settled. By r²SCAN+rVV10's own states, at +4, +3, +2, +1, 0, −1, −2, −3 and −4, (0/−1) lies 0.22 eV inside the valence band.", "These numbers aren't settled, and are only for information. With the Fermi level at the valence-band top, the formation energy came out at 2.12 eV or less at a charge of 0. A bound isn't a run's energy, but that of the next charge with a weakly bound carrier added.", "With the Fermi level at the valence-band top, the formation energy is 3.89 eV at a charge of +4, 3.29 eV at +3, 2.69 eV at +2 and 2.46 eV at +1. By these runs those charges are never stable, and in a larger cell the defect may not keep them.", "With the Fermi level less than 0.61 eV below the conduction-band bottom its energy is below zero, so it would form until it had pushed the Fermi level back."]}, "run_times": {"this_property": ["Our DFT code, r²SCAN single point, 2 runs (4 atoms): 5 s (100 k-points) and 6 s (392 k-points) on 4 vCPUs (AMD EPYC).", "Our DFT code, r²SCAN single point with band energies, 3 runs (4 atoms): from 6 s (100 k-points, bands at 42 k-points) to 8 s (100 k-points, bands at 68 k-points) on 4 vCPUs (AMD EPYC), summing to 20 s.", "Our DFT code, HSE06 single point with band energies, 2 runs (4 atoms, 100 k-points): 2.1 min (bands at 1 k-point) and 2.5 min (bands at 3 k-points) on 16 vCPUs (AMD EPYC).", "Our DFT code, r²SCAN DFPT Γ-point phonons, permittivity and Born charges with their ground state (4 atoms, 196 k-points, 256-point k-mesh for the field's response in a reduced basis, 1,920-point k-mesh for the sum of the electric susceptibility): 4.1 min on 4 vCPUs (AMD EPYC).", "pydefect, finite-size charge corrections, 64 runs: 2 to 3 s each on 4 vCPUs, summing to 2.2 min.", "Its runs, timed or not, include those on the perfect crystal, and any on an element, but not those behind its hull of competing phases."]}}